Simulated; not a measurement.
{"formula": "Rb2Cu2AuBr6", "space_group": "C2/m", "property": "orbital make-up of the electronic states", "method": {"name": "r²SCAN+rVV10, with Löwdin's projections of the states", "program": "our DFT code", "known_error": "In our tests on 61 crystals, our DFT code and VASP agreed within 0.05 eV on a centre and 1 point on a share nine times in ten, but another choice of orbitals often changes a share by 10 to 60% of itself, and typically moves a centre by 0.1 eV, or by 0.3 for an early metal's d and 0.7 for a metal's p."}, "notes": ["Our DFT code projects the states on free atoms' orbitals, made orthogonal by Löwdin's method, and our own script averages over energy, so counts and shares are approximate.", "A shell's centre is the mean energy of the middle 80% of its filled states, over all its element's atoms, and its marks are the means around their 10% and 90% points. Its count includes its share of the bonds, so a formally empty shell has one too.", "Energies are from the Fermi level, and states are counted down to −12 eV, or −17 for Rb 4p and Br 4p. A shell may have gaps between its marks, so its centre is a mean and needn't be a level. Weight in a distant band can pull a mark far out, and the centre too.", "Densities of states are of both spins, and are converged to about 5%, except beside narrow peaks and in dips. Those at the Fermi level are averaged over about 0.1 eV, so beside a steep edge they take in its tail.", "The empty d shell of Rb isn't projected on, though those of Ca, Sr and Ba are. So the other atoms' figures take in part of that weight, and can read up to about a fifth higher than they would beside one of those three.", "The rest of the states lies in shells that aren't named, such as most elements' outer s, or in no orbital, as between the atoms. Most metals' empty p shells aren't projected on, so their neighbours' counts and shares take in part of that weight.", "These states are calculated without spin–orbit coupling, which would split Au 5d, Br 4p and Rb 4p.", "The remaining notes are on the crystal's structure and ground state.", "r²SCAN binds monovalent Cu in halides too weakly against divalent Cu and the metal, by 0.3 to 0.5 eV for each Cu atom in our tests against measurement. So it makes the real CuCl, CuBr and CuI unstable, and halides with less Cu too stable."], "values": {"filled_shells": {"Rb 4p": {"electrons_per_atom": 6.0, "centre_eV": -10.86, "lower_mark_eV": -10.9, "upper_mark_eV": -10.8}, "Cu 3d": {"electrons_per_atom": 9.7, "centre_eV": -1.63, "lower_mark_eV": -3.4, "upper_mark_eV": -0.8}, "Au 5d": {"electrons_per_atom": 9.6, "centre_eV": -3.67, "lower_mark_eV": -5.5, "upper_mark_eV": -2.0}, "Br 4p": {"electrons_per_atom": 5.5, "centre_eV": -3.24, "lower_mark_eV": -5.2, "upper_mark_eV": -1.2}}, "states_at_the_fermi_level_per_eV_per_atom": 0.22, "mean_states_per_eV_per_atom_in_ranges_from_the_fermi_level": {"−1.5 to 0 eV": 0.99, "−0.3 to 0 eV": 0.18, "0 to 0.3 eV": 0.21, "0 to 1.5 eV": 0.067}, "shares_at_the_fermi_level_percent": {"Br 4p": 51, "Au 5d": 23, "Cu 3d": 21, "the rest": 5}, "states_at_the_fermi_level_per_eV_per_atom_of_its_element": {"Cu 3d": 0.25, "Au 5d": 0.55, "Br 4p": 0.2}}, "structure": {"cell": {"a": 13.986, "b": 7.246, "c": 7.053, "beta": 112.58}, "sites": [["Rb", "4i", 0.2232, 0, 0.7006], ["Cu", "4i", 0.4428, 0, 0.3048], ["Au", "2a", 0, 0, 0], ["Br", "4i", 0.2649, 0, 0.2103], ["Br", "8j", 0.0473, 0.2499, 0.2853]], "relaxed_in": "r²SCAN+rVV10", "starting_structure": "a calculated one from the Alexandria database"}, "ground_state": {"method": "r²SCAN+rVV10", "program": "our DFT code", "energy_above_hull_meV_per_atom": 86, "magnetic_order": "none"}, "notes_on_the_results": {"notes": ["Within 1.5 eV of the Fermi level the density of states, per eV and atom and averaged over about 0.1 eV, is highest (2.01) at −0.95 eV. It stays above half of that from −1.13 to −0.63 eV. Unaveraged, it is under 0.002, as in a gap or a very light band, from about +0.53 to +1.13 eV.", "The remaining notes are on the crystal's structure and ground state.", "The ground state's Fermi level lies about 0.5 eV below a gap of about 0.5 eV, with 1 hole between them for every 11 atoms."]}, "run_times": {"this_property": ["Our DFT code, r²SCAN+rVV10 single point with density of states (11 atoms, 6×6×6 k-mesh, 1,210-point k-mesh for the density of states): 84 s on 16 vCPUs (Intel Xeon)."]}}